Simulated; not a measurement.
{"formula": "Mg3Cu2Zn2P4", "space_group": "P-3m1", "property": "surface energy and work function", "of": {"face": "(1 0 -1 1)", "termination": "Mg, with Cu at 0.68 Å, P at 1.48 Å and P at 1.77 Å beneath it as cut"}, "method": {"name": "r²SCAN on a slab", "program": "dft", "known_error": "In our r²SCAN tests, work functions were 0.2 eV too low on average and up to 0.7 (37 faces of 16 crystals), and five elements' mean surface energies within 21% of measurement; compounds' are untested."}, "notes": ["The surface stress is rough: in our test on one face of a metal, it went from 0.8 to 1.9 N/m with the mesh and the thickness.", "The cut isn't flat, but goes round some atoms.", "The cut breaks 14.7 Mg–P (2.76 to 2.86 Å), 11.0 Mg–Cu (2.82 to 2.89 Å), 3.7 Cu–P (2.26 Å), 3.7 Zn–P (2.39 Å) and 1.8 Zn–Zn (2.85 Å) bonds per nm², for the two new faces together.", "The slab is bare and stoichiometric. A learned potential (PET-OMat) chose its cut and starting positions, from which r²SCAN relaxed it. A reconstruction may have been missed, and no other thickness was tried."], "caution": "The crystal's structure or ground state is in some doubt; see the notes after the results.", "values": {"surface_energy_J_per_m2": 0.97, "work_function_eV": 3.3, "tensile_surface_stress_averaged_over_directions_N_per_m": -0.8, "outer_atoms_move_out_from_slab_middle_A": {"Mg": -0.76}}, "structure": {"cell": {"a": 3.911, "c": 13.509}, "sites": [["Mg", "1a", 0, 0, 0], ["Mg", "2c", 0, 0, 0.2588], ["Cu", "2d", "1/3", "2/3", 0.1335], ["Zn", "2d", "1/3", "2/3", 0.5643], ["P", "2d", "1/3", "2/3", 0.3769], ["P", "2d", "1/3", "2/3", 0.8705]], "relaxed_in": "r²SCAN", "starting_structure": "a calculated one from the Open Quantum Materials Database", "slab": {"atoms": 44, "thickness_A": 13.1, "surface_cell": {"a": 3.91, "b": 14.06, "gamma": 82.0}}}, "ground_state": {"method": "r²SCAN", "program": "dft", "energy_above_hull_meV_per_atom": 27, "magnetic_order": "none"}, "notes_on_the_results": {"notes": ["The remaining notes are on the crystal's structure and ground state.", "The ground state's bands, in r²SCAN, touch or overlap only slightly, and that functional can close a real gap."]}, "run_times": {"this_property": ["The learned potential PET-OMat, first guess at the structure, which DFT may not use (11 atoms): 8 s on 4 vCPUs (Intel Xeon).", "The learned potential PET-OMat, screening and relaxations of candidate slabs, 3 runs (at most 112 atoms): from 2.4 min (1 face) to 7.6 min (14 faces) on 16 vCPUs (Intel Xeon), summing to 13 min.", "r²SCAN relaxation in a fixed cell, 3 runs (cell with vacuum): from 7 s (11 atoms, 100 k-points, 4 steps) to 91 s (88 atoms, 15 k-points, 5 steps) on 16 vCPUs (AMD EPYC), summing to 3.0 min.", "r²SCAN single point (11 atoms, 196 k-points, cell with vacuum): 16 s on 4 vCPUs (AMD EPYC).", "r²SCAN single point, 5 runs: from 10 s (11 atoms, 980 k-points) to 1.9 min (88 atoms, 28 k-points, cell with vacuum) on 16 vCPUs (AMD EPYC), summing to 4.5 min.", "r²SCAN single point with band energies (11 atoms, 196 k-points, bands at 16 k-points, cell with vacuum): 18 s on 4 vCPUs (AMD EPYC).", "r²SCAN single point with band energies (88 atoms, 28 k-points, bands at 14 k-points, cell with vacuum): 2.1 min on 16 vCPUs (AMD EPYC).", "Together these used 6.0 vCPU-hours.", "These runs were for 3 cuts of its faces together."]}}